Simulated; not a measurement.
{"subject": "GaAs with Sn on 3.12% of the Ga sites (6.9×10²⁰ cm⁻³)", "series": ["Dopants on 3.12% of the Ga sites of GaAs (6.9×10²⁰ cm⁻³)", "Sn on Ga in GaAs"], "host": {"name": "GaAs", "space_group": "F-43m", "conventional_vectors_ang": {"a": [5.668, 0.0, 0.0], "b": [0.0, 5.668, 0.0], "c": [0.0, 0.0, 5.668]}, "about": "Its lattice was relaxed beforehand in our DFT code, with r²SCAN.", "conduction_edge_at": "Γ", "valence_edge_at": "Γ"}, "cell": {"about": "One neutral dopant in a periodic cell with the undoped lattice, so the dopants form an ordered array, all of them substitutional, with no pairs, clusters or compensating defects. It doesn't show whether so much can be dissolved, or how much of it would be active in a real sample. In particular, one neutral dopant can't form a negative DX centre by taking another's electron.", "formula": "Ga31As32Sn", "nearest_dopants_apart_ang": 11.3, "vectors_ang": [[11.336, 0.0, 0.0], [0.0, 11.336, 0.0], [0.0, 0.0, 11.336]]}, "structure": {"method": "r²SCAN in VASP 6.6.1 (our patched build), on a k-mesh of 3×3×3, through Γ, with our own optimiser. PBEsol first relaxed 6 starts with no symmetry in a cell of 64 atoms: the dopant on its site, with its neighbours moved out or in, with a bond broken in either of two ways, and shaken. r²SCAN then relaxed the lowest few there, each with the symmetry that it nearly had, and the best once more with no symmetry and a bond stretched. A form with less symmetry is taken only if it's lower by about 0.03 eV. In r²SCAN, a dopant whose valence differs from the replaced atom's began with a moment, and unless one is given lost it, or was lower without it. A hybrid's own relaxation, which wasn't run, might trap a carrier that this leaves free.", "site": "Ga site, beside 4 As", "point_group": "-43m", "keeps_the_site's_symmetry": true, "dopant's_move_ang": 0.0, "bonds_ang": ["As 2.605", "As 2.605", "As 2.605", "As 2.605"], "the_replaced_atom's_bonds_ang": ["As 2.454", "As 2.454", "As 2.454", "As 2.454"], "atoms_near_the_dopant_ang": ["Sn 0.000 0.000 0.000", "As -1.504 1.504 -1.504", "As -1.504 -1.504 1.504", "As 1.504 1.504 1.504", "As 1.504 -1.504 -1.504", "Ga -0.018 2.868 2.868", "Ga 0.018 2.868 -2.868", "Ga 0.018 -2.868 2.868", "Ga -0.018 -2.868 -2.868", "Ga 2.868 -0.018 2.868", "Ga 2.868 0.018 -2.868", "Ga 2.868 2.868 -0.018", "Ga 2.868 -2.868 0.018", "Ga -2.868 0.018 2.868", "Ga -2.868 -0.018 -2.868", "Ga -2.868 2.868 0.018", "Ga -2.868 -2.868 -0.018"]}, "lattice_strain": {"method": "r²SCAN in VASP 6.6.1 (our patched build): the doped cell's stress, less the undoped cell's and corrected for the plane waves' cutoff and the forces left on its atoms, over the host's stiffness. This is the strain that would free the cell, to first order, averaged over the dopant's orientations. It includes the free carriers' own effect. The bands below are at the undoped lattice, and the gap's further change is the undoped host's under this strain, in r²SCAN.", "known_error": "Against measured lattices, for 17 dopants in Si, Ge, diamond, GaAs, GaSb and two oxides, the median error in the strain over the dopants' density was 0.25 Å³, or 9%, with every sign right, which passed our check. In those oxides, Nb's in SrTiO₃ was 1% too large, and Sn's in In₂O₃ 37% too small. It has no layered host. ", "mean_linear_strain_percent": 0.449, "linear_strain_over_the_dopants'_density_ang3": 6.55, "gap's_further_change_eV": -0.108}, "bands": {"method": "Each method is a self-consistent run in VASP 6.6.1 (our patched build) on the structure above, with a Gaussian smearing of 0.08 eV and no spin–orbit coupling. Our own script unfolds its orbitals by projecting them on the host's Bloch states. A doped cell's band edge is where most of the weight of the host's edge state has gone, so the dopant's own states may lie in the gap beyond it. Where the dopant splits degenerate states, an edge or valley is the mean of those that fold onto one k-point of the cell. Changes are from the same cell with no dopant, and an edge's own shift is against the mean potential at the cores of the host's atoms beyond the dopant's neighbours. A share on an atom is that of the weight within all the atoms' spheres. Carriers count as free where over half of their orbital (or 35%, if that gives a whole number of them) lies on the host's few states nearest the edge, or nearly all on its nearest dozen, and the edge itself holds some. Two filled orbitals that share one such state evenly count as one. The plane waves reach 430 eV, with the PAW files As_GW, Ga_d_GW and Sn_d. The undoped host's Fermi surface for that many carriers comes from fine k-meshes of its primitive cell, in the same method, at 0 K, and gives the rigid bands' values. The unfolded band's shift and slope at 4 pairs of k-points then give the values with the dopant, and those with the same carriers in a uniform background in its place. Those points lie away from the array's Bragg planes, on HSE06's surface for the nearest of 0.5, 1, 2 or 3 carriers in the cell. An ordered array also slows an orbital just by mixing in the host's states that it folds nearby, as a random alloy wouldn't. So the slope is divided by that which the same mixture of up to 14 of the nearest would have in the rigid bands. The Fermi level and the edges keep the array's repulsion between those states, except among nearly level ones, whose mean is taken. The optical mass is ne²/ε₀ωp², with ωp unscreened, so a measured plasma edge lies lower by about √ε∞. It has no enhancement by phonons. None of these functionals has the carriers' dynamical screening, which narrows a real doped crystal's gap, and only the hybrid has part of their exchange. The absorption edge is the lowest vertical transition that the carriers don't block, whether or not it's allowed, with no excitons or band tails. The band that holds no carriers is taken to shift as its edge does. The array folds host states near the conduction edge onto each other, and the dopant's self-consistent potential mixes them. The scattering potential is the root-mean-square matrix element between those that first become nearly level, about 0.42 eV from the edge and 0.96 Å⁻¹ apart, times the cell's volume. Where a second band is nearly level at the same wavevector, the mean includes the element with it too, which may be zero by symmetry. In the Born approximation the rate of scattering between them goes as its square. It isn't a mobility, and says nothing of scattering between other states. It's left out where the dopant mixes them strongly with further levels.", "known_error": "The masses missed our check against measured plasma energies: for 10 pairs of host and dopant, HSE06's median error was 32%, and the meta-GGAs' 19 to 34%. In HSE06, Mo in In₂O₃ got no mass, and counts as a miss. P in Ge was within 1%, Sn in In₂O₃ about 10% too light, C in GaAs 45% too heavy, and Nb in SrTiO₃ 65% too light. Two labs' masses for Al in ZnO themselves differ by a factor of 1.8. The rise of the absorption edge, or of the Fermi level over the valence edge, missed our check: for 10 donors in oxides and GaN, HSE06's was always above the measured one, by a median of 0.24 eV, or 82%, and the meta-GGAs' by 0.23 to 0.29 eV. It had the right order in 39 of the 41 pairs of one lab's samples that differ by over 0.05 eV. The gap's narrowing by carriers missed our check: for Si in β-Ga₂O₃ and Zn in GaAs, HSE06 gave only about 12% of that inferred from measurements, and the meta-GGAs about 5%. In our tests on F in ZnO and Al in Si, a cutoff of 620 eV with finer grids moved the meta-GGAs' change of gap, Fermi level and mass by at most 1%. For Al in 54 atoms of Si, a finer k-mesh moved HSE06's by 3%, 1% and under 1%. The array's shape matters. For 147 dopants in two shapes of cell, scaled to one concentration, r²SCAN's change of gap differed by a median of 0.012 eV (28% of it), and for one in ten by over 0.04 eV, or more than its own size. Between two shapes of cell, for 120 donors and acceptors in r²SCAN, the dopant's effect on the Fermi level differed by a median of 0.006 eV (2% of its depth), and for one in ten by over 0.04 eV (9%). Its effect on the mass differed by under 4% of the mass for nine in ten. ", "HSE06, a screened hybrid": {"k_mesh": "2×2×2, shifted off Γ", "spin": "It was run without spin.", "outcome": "Each dopant gives 1 free electron to the host's conduction band, or 6.9×10²⁰ cm⁻³.", "undoped_gap_eV": 1.304, "gap_change_eV": -0.053, "conduction_edge": {"shift_eV": -0.098, "weight_kept_percent": 92, "on_the_dopant_percent": 4.8}, "valence_edge": {"shift_eV": -0.045, "weight_kept_percent": 100, "on_the_dopant_percent": 0.8}, "next_valleys": [{"band": "conduction", "at": "L", "from_the_edge_when_undoped_eV": 0.411, "change_eV": 0.004}], "free_electrons": {"with_the_dopant": {"fermi_level_above_the_conduction_edge_eV": 0.699, "fermi_level_above_the_valence_edge_eV": 1.95, "absorption_edge's_rise_eV": 0.684, "optical_mass_in_electron_masses": 0.2, "unscreened_plasma_energy_eV": 2.17}, "undoped_in_a_uniform_background": {"gap_change_eV": -0.016, "fermi_level_above_the_conduction_edge_eV": 0.732, "absorption_edge's_rise_eV": 0.754, "optical_mass_in_electron_masses": 0.193, "unscreened_plasma_energy_eV": 2.21}, "undoped_with_rigid_bands": {"fermi_level_above_the_conduction_edge_eV": 0.74, "absorption_edge's_rise_eV": 0.777, "optical_mass_in_electron_masses": 0.195, "unscreened_plasma_energy_eV": 2.2, "states_at_the_fermi_level_per_eV_cm3": 4.4e+21}}, "band_at_the_fermi_surface": {"slope_over_the_undoped_band's": 0.97, "at_each_pair_of_k_points": [0.96, 0.97, 0.97, 0.97], "with_only_the_seven_nearest_put_down_to_the_array": 0.94, "with_the_array's_own_slowing": 0.9, "weight_kept_percent": 79, "on_the_dopant_percent": 11.0, "mostly_in_its_shell": "s", "on_the_replaced_atom_when_undoped_percent": 1.9}, "scattering_potential_for_electrons_eV_ang3": 54.0}, "r²SCAN, a meta-GGA": {"k_mesh": "6×6×6, shifted off Γ", "spin": "It was run without spin.", "outcome": "Each dopant gives 1 free electron to the host's conduction band, or 6.9×10²⁰ cm⁻³.", "gap_change_eV": -0.031, "conduction_edge": {"shift_eV": -0.074, "weight_kept_percent": 95, "on_the_dopant_percent": 3.7}, "valence_edge": {"shift_eV": -0.043, "weight_kept_percent": 100, "on_the_dopant_percent": 0.8}, "next_valleys": [{"band": "conduction", "at": "L", "from_the_edge_when_undoped_eV": 0.409, "change_eV": 0.002}], "free_electrons": {"with_the_dopant": {"fermi_level_above_the_conduction_edge_eV": 0.713, "fermi_level_above_the_valence_edge_eV": 1.608, "absorption_edge's_rise_eV": 0.718, "optical_mass_in_electron_masses": 0.203, "unscreened_plasma_energy_eV": 2.16}, "undoped_in_a_uniform_background": {"gap_change_eV": -0.004, "fermi_level_above_the_conduction_edge_eV": 0.744, "absorption_edge's_rise_eV": 0.776, "optical_mass_in_electron_masses": 0.197, "unscreened_plasma_energy_eV": 2.19}, "undoped_with_rigid_bands": {"fermi_level_above_the_conduction_edge_eV": 0.747, "absorption_edge's_rise_eV": 0.783, "optical_mass_in_electron_masses": 0.197, "unscreened_plasma_energy_eV": 2.19, "states_at_the_fermi_level_per_eV_cm3": 3.3e+21}, "rigid_bands'_change_with_spin_orbit_coupling": {"fermi_level's_depth_eV": -0.001, "optical_mass_percent": 0}}, "band_at_the_fermi_surface": {"slope_over_the_undoped_band's": 0.97, "at_each_pair_of_k_points": [0.96, 0.97, 0.97, 0.97], "with_only_the_seven_nearest_put_down_to_the_array": 0.95, "with_the_array's_own_slowing": 0.91, "weight_kept_percent": 83, "on_the_dopant_percent": 8.8, "mostly_in_its_shell": "s", "on_the_replaced_atom_when_undoped_percent": 1.9}, "scattering_potential_for_electrons_eV_ang3": 44.0}, "TASK, a meta-GGA made for band gaps": {"k_mesh": "6×6×6, shifted off Γ", "spin": "It was run without spin.", "outcome": "Each dopant gives 1 free electron to the host's conduction band, or 6.9×10²⁰ cm⁻³.", "gap_change_eV": -0.082, "conduction_edge": {"shift_eV": -0.12, "weight_kept_percent": 81, "on_the_dopant_percent": 7.4, "split_between": [{"shift_eV": -0.12, "weight_percent": 81}, {"shift_eV": 0.101, "weight_percent": 18}]}, "valence_edge": {"shift_eV": -0.037, "weight_kept_percent": 100, "on_the_dopant_percent": 0.8}, "next_valleys": [{"band": "conduction", "at": "L", "from_the_edge_when_undoped_eV": 0.337, "change_eV": 0.041}], "free_electrons": {"with_the_dopant": {"fermi_level_above_the_conduction_edge_eV": 0.604, "fermi_level_above_the_valence_edge_eV": 2.072, "absorption_edge's_rise_eV": 0.564, "optical_mass_in_electron_masses": 0.229, "unscreened_plasma_energy_eV": 2.03}, "undoped_in_a_uniform_background": {"gap_change_eV": -0.015, "fermi_level_above_the_conduction_edge_eV": 0.654, "absorption_edge's_rise_eV": 0.681, "optical_mass_in_electron_masses": 0.207, "unscreened_plasma_energy_eV": 2.14}, "undoped_with_rigid_bands": {"fermi_level_above_the_conduction_edge_eV": 0.656, "absorption_edge's_rise_eV": 0.699, "optical_mass_in_electron_masses": 0.208, "unscreened_plasma_energy_eV": 2.13, "states_at_the_fermi_level_per_eV_cm3": 3.4e+21}}, "band_at_the_fermi_surface": {"slope_over_the_undoped_band's": 0.91, "at_each_pair_of_k_points": [0.88, 0.91, 0.91, 0.91], "with_only_the_seven_nearest_put_down_to_the_array": 0.85, "with_the_array's_own_slowing": 0.78, "weight_kept_percent": 63, "on_the_dopant_percent": 14.0, "mostly_in_its_shell": "s", "on_the_replaced_atom_when_undoped_percent": 1.9}, "scattering_potential_for_electrons_eV_ang3": 64.0, "notes": ["The mass with the dopant is rough, and may change much with the cell, since the band keeps only 63% of its weight at the sampled k-points."]}, "LAK, a meta-GGA made for gaps and bonding": {"k_mesh": "6×6×6, shifted off Γ", "spin": "It was run without spin.", "outcome": "Each dopant gives 1 free electron to the host's conduction band, or 6.9×10²⁰ cm⁻³.", "gap_change_eV": -0.053, "conduction_edge": {"shift_eV": -0.093, "weight_kept_percent": 86, "on_the_dopant_percent": 6.3, "split_between": [{"shift_eV": -0.093, "weight_percent": 86}, {"shift_eV": 0.096, "weight_percent": 13}]}, "valence_edge": {"shift_eV": -0.041, "weight_kept_percent": 100, "on_the_dopant_percent": 0.9}, "next_valleys": [{"band": "conduction", "at": "L", "from_the_edge_when_undoped_eV": 0.269, "change_eV": 0.026}], "free_electrons": {"with_the_dopant": {"fermi_level_above_the_conduction_edge_eV": 0.569, "fermi_level_above_the_valence_edge_eV": 1.93, "absorption_edge's_rise_eV": 0.549, "optical_mass_in_electron_masses": 0.219, "unscreened_plasma_energy_eV": 2.08}, "undoped_in_a_uniform_background": {"gap_change_eV": -0.007, "fermi_level_above_the_conduction_edge_eV": 0.592, "absorption_edge's_rise_eV": 0.618, "optical_mass_in_electron_masses": 0.21, "unscreened_plasma_energy_eV": 2.12}, "undoped_with_rigid_bands": {"fermi_level_above_the_conduction_edge_eV": 0.593, "absorption_edge's_rise_eV": 0.626, "optical_mass_in_electron_masses": 0.21, "unscreened_plasma_energy_eV": 2.12, "states_at_the_fermi_level_per_eV_cm3": 4.2e+21}}, "band_at_the_fermi_surface": {"slope_over_the_undoped_band's": 0.96, "at_each_pair_of_k_points": [0.95, 0.96, 0.96, 0.96], "with_only_the_seven_nearest_put_down_to_the_array": 0.93, "with_the_array's_own_slowing": 0.88, "weight_kept_percent": 78, "on_the_dopant_percent": 10.0, "mostly_in_its_shell": "s", "on_the_replaced_atom_when_undoped_percent": 1.9}, "scattering_potential_for_electrons_eV_ang3": 49.0}, "agreement": "The methods agree on the number of free carriers. At the undoped lattice the gap narrows in HSE06, r²SCAN, TASK and LAK. Against the rigid bands', the optical mass changes by no more than 8% in HSE06, r²SCAN and LAK, and rises in TASK. That difference may be due to the correction for the array, rather than to the functionals."}, "run_times": ["PBEsol relaxation of a doped cell in VASP, 6 runs (64 atoms): 261 to 495 s each on 8 vCPUs (AMD EPYC, Intel Xeon).", "r²SCAN relaxation of a doped cell in VASP, 3 runs (64 atoms): 1,335 to 4,832 s each on 32 vCPUs (AMD EPYC).", "r²SCAN bands of the doped cell in VASP (64 atoms): 1,406 s on 32 vCPUs (AMD EPYC).", "r²SCAN stress of the doped cell in VASP (64 atoms): 1,524 s on 32 vCPUs (AMD EPYC).", "r²SCAN stress of the undoped cell in VASP (64 atoms): 769 s on 32 vCPUs (AMD EPYC).", "r²SCAN bands of the undoped cell in VASP (64 atoms): 1,124 s on 32 vCPUs (AMD EPYC).", "r²SCAN bands of the undoped cell with carriers in a uniform background in VASP (64 atoms): 904 s on 32 vCPUs (AMD EPYC).", "TASK bands of the doped cell in VASP (64 atoms): 1,290 s on 32 vCPUs (AMD EPYC).", "TASK bands of the undoped cell in VASP (64 atoms): 997 s on 32 vCPUs (AMD EPYC).", "TASK bands of the undoped cell with carriers in a uniform background in VASP (64 atoms): 976 s on 32 vCPUs (AMD EPYC).", "LAK bands of the doped cell in VASP (64 atoms): 1,347 s on 32 vCPUs (AMD EPYC).", "LAK bands of the undoped cell in VASP (64 atoms): 998 s on 32 vCPUs (AMD EPYC).", "LAK bands of the undoped cell with carriers in a uniform background in VASP (64 atoms): 907 s on 32 vCPUs (AMD EPYC).", "HSE06 bands of the doped cell in VASP (64 atoms): 5,000 s on 32 vCPUs (Intel Xeon).", "HSE06 bands of the undoped cell in VASP (64 atoms): 5,250 s on 32 vCPUs (Intel Xeon).", "HSE06 bands of the undoped cell with carriers in a uniform background in VASP (64 atoms): 5,019 s on 32 vCPUs (AMD EPYC)."]}